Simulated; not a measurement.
{"formula": "BeTe", "space_group": "P-3m1", "property": "refractive index and optical absorption", "method": {"name": "r²SCAN+rVV10 by independent particles, moved to HSE06's gap, without excitons, local fields, phonons or spin–orbit coupling", "program": "dft", "known_error": "In our tests on 54 crystals with direct gaps over 1.2 eV, it missed the refractive index measured below the gap by 3% on average, while Abbe numbers were about a quarter too high, and absorption near the edge was often only half the measured."}, "notes": ["Local fields would lower the index and the absorption most for light polarised perpendicular to its layers. In our tests on four layered semiconductors, that index less the one within the layers was 0.2 to 0.6 too high, so a large birefringence may be half the real one, and a small one many times too small or of the wrong sign. If p, d or f levels of Te form a band edge, spin–orbit coupling mixes them, which can brighten a weak or forbidden transition, though not one that parity forbids, and can shrink the spread between polarisations.", "The onsets share the error of HSE06's gap. In our tests on 150 semiconductors to which it gave 1 to 4 eV, HSE06 missed the measured gap by 0.3 eV on average, and was up to about 1 eV too narrow in ionic ones.", "The remaining notes are on the crystal's structure and ground state.", "The gap in r²SCAN+rVV10 is typically 20 to 30% too narrow, by our tests.", "With spin–orbit coupling a gap in r²SCAN+rVV10 is usually too narrow, so it needn't be nearer the real one than the gap without."], "caution": "Some of these results are doubtful; see the notes after them.", "values": {"refractive_index_at_long_wavelengths": 2.59, "electronic_permittivity": 6.69, "refractive_index_at_589_nm": 2.73, "refractive_index_at_589_nm_by_polarisation": {"across c": 2.75, "along c": 2.7}, "birefringence_at_long_wavelengths": 0.043, "birefringence_at_589_nm": 0.057, "abbe_number": 15, "onset_of_direct_absorption_at_1_per_μm_eV": 3.93, "onset_above_band_gap_eV": 1.35, "onset_of_direct_absorption_at_10_per_μm_eV": 4.44, "direct_absorption_at_589_nm_per_μm": 0, "efficiency_of_an_ideal_solar_cell_0.5_μm_thick_by_direct_absorption_percent": 0.2}, "measured": ["Measured on BeTe (zinc blende, F-43m): electronic permittivity 7 (298 K, infrared reflection).", "Measured on BeTe (F-43m): electronic permittivity 6.9.", "Measured on BeTe (F-43m): refractive index 2.65 (at 589 nm)."], "structure": {"cell": {"a": 3.949, "c": 6.984}, "sites": [["Be", "2d", "1/3", "2/3", 0.1154], ["Te", "2d", "1/3", "2/3", 0.7552]], "relaxed_in": "r²SCAN+rVV10", "starting_structure": "a calculated one from the Alexandria database"}, "ground_state": {"method": "r²SCAN+rVV10", "program": "dft", "energy_above_hull_meV_per_atom": 108, "magnetic_order": "none"}, "notes_on_the_results": {"notes": ["Every transition is moved up by 0.36 eV, which makes the least direct gap 3.35 eV, as in HSE06. The band gap in HSE06 is 2.58 eV, and without phonons nothing is absorbed between the two.", "The transition across r²SCAN+rVV10's least direct gap, at Γ, is forbidden or nearly so: its Kane energy 2|p|²/m is under 0.01 eV. The first transition at that point whose mean Kane energy is 1 eV or more lies 0.53 eV higher.", "Direct absorption that is under 1 per μm, but can still matter in a thick piece, begins at the least direct gap of 3.35 eV.", "Some polarisation reaches 1 per μm at 3.90 eV, and at 4.31 eV all of them do, a spread of 0.41 eV. By axis, it is first reached at 3.90 eV across c and 4.31 eV along c.", "Up to 10 eV, the mean ε₂, smoothed by 0.1 eV, has a peak of 26 at 5.6 eV.", "Sunlight (AM1.5G) offers 5.3 mA/cm² above the band gap of 2.58 eV, of which a film 500 nm thick on a mirror, with no reflection at its front, absorbs 0.1 by direct transitions. With only the radiative loss of a perfect absorber with that gap, a film's efficiency would be 0.2%. With so indirect a gap a real film also absorbs with a phonon's help, as silicon does, and could be far more efficient.", "Spin–orbit coupling, which is left out, narrows the least direct gap by 0.33 eV, and may move the onsets by as much. A solar cell's efficiency could be far from this one.", "The remaining notes are on the crystal's structure and ground state.", "The crystal lies 108 meV per atom above another structure of this formula, one from the Materials Project in space group F-43m."]}, "run_times": {"this_property": ["HSE06 single point (4 atoms, 144 k-points): 9 s on 16 vCPUs (AMD EPYC).", "r²SCAN+rVV10 single point with independent-particle optics (4 atoms, 196 k-points, 37 bands, k·p interpolation between the k-points): 19 s on 4 vCPUs (AMD EPYC).", "r²SCAN+rVV10 single point with independent-particle optics (4 atoms, 196 k-points, 1 k-point for the optics, 9 empty bands): 7 s on 4 vCPUs (AMD EPYC).", "Together these used 4.1 vCPU-minutes."]}}